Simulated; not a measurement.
{"fragment": "SiH3", "formula": "SiH3", "face": "NbSi₂(10-12)", "about": "Part of a network of reactions for the thermal atomic layer deposition of NbSi2 on itself. The slab was cut from the crystal at rev-vdW-DF2's lattice (a = 4.810, c = 6.607 Å), and is 7.6 Å thick, with its lowest 52% of atoms held and Si outermost. In rev-vdW-DF2 it had the lowest surface energy, by only 1 to 3%, of 24 endings of 6 low-index faces that aren't polar, each in its smallest cell, at chemical potentials midway between those of the film's equilibria with its two neighbouring solids. In rev-vdW-DF2's tests of this slab with Cl, CO and an adatom, a finer k-mesh than the energies' moved an energy of adsorption by up to 0.006 eV (0.5%), a wider cell (where the site was the same) by 0.01 eV (1.0%), and more held layers by 0.03 eV (2.5%), where the percentages are of those energies' mean size.", "method": "Plane-wave PAW DFT. rev-vdW-DF2 made the structures and vibrations, from starts that learned potentials proposed, and r²SCAN+rVV10, optB88-vdW and RPBE are single points on those structures. optB88-vdW is close kin to rev-vdW-DF2, so their agreement shows little, and RPBE has no dispersion, so it binds large fragments too weakly. A star marks what is adsorbed. Each fragment is alone in its cell on a clean face, where a film that grows is crowded and rough. Energies are electronic, with no zero-point energy unless they say so. The slab is Nb27Si60, with its lowest 45 atoms held, in a cell of 1.53 nm² by 22.5 Å, with a dipole correction. Its k-mesh is 2×2 shifted for structures and 3×3 shifted for energies, which are extrapolated from a Gaussian smearing of 0.2 eV. Each energy had a search for lower electronic states. rev-vdW-DF2's also tested for a magnet, and the other methods have spin only where it found one. Free molecules and solids were relaxed in rev-vdW-DF2 too, in cells and meshes of their own, and each method has one cutoff for them and the slab. Atoms count as bonded within 1.22 times the sum of their covalent radii plus 0.1 Å, and hollows of different stacking aren't told apart. Wavenumbers are with the slab held still, so by the reduced mass the stretch of a bond to one of its atoms is too low, by up to about half where that atom is much the lighter.", "search": "The learned potential PET-MAD relaxed 32 starts, which were made by docking it at random sites. It then tried 16 changes to the lowest. Another learned potential relaxed 96 more starts. DFT relaxed 5 of the proposed structures.", "known_errors": ["Against 9 binding energies of H, O and small molecules on Ru, Rh and Ir, derived from measurements, the mean absolute error was 0.33 eV (29% of the mean size) in rev-vdW-DF2, 0.49 (43%) in r²SCAN+rVV10, 0.33 (29%) in optB88-vdW and 0.29 (25%) in RPBE. In rev-vdW-DF2, all of them were too strong. RPBE's error is mostly that of NH₃ and two alkanes, which it binds too weakly or not at all. In rev-vdW-DF2, 7 differences between them of over 0.2 eV (0.61 on average) were 25% off, and 100% had the right sign. So rev-vdW-DF2 missed our pass mark (0.2 eV and 25%, with differences under 50% off and 85% right in sign). Trends between faces are barely tested. No measured case had a halogen, a precursor or a large ligand, or was on Mo or a compound.", "A random 75 early fragments were searched again, about three times as hard and from another seed. In rev-vdW-DF2 that found a state over 0.1 eV lower (3% of a mean formation energy) in 6 of them, by at most 0.8 eV. The larger ones among them had had about 50 to 65 starts on PET-MAD, where later ones have 112."], "formation_energy_eV": {"reaction": "SiH4(g) → SiH3* + 0.5 H2(g)", "rev-vdW-DF2": -0.91, "r²SCAN+rVV10": -0.98, "optB88-vdW": -0.85, "RPBE": -0.4, "range": "0.58 eV, 74% of their mean size (0.13 eV without RPBE)", "signs": "agree"}, "in_rev-vdW-DF2": {"bonded": "Si to 1 Nb and 1 Si; H to 1 Nb", "bonds_to_the_slab_Å": {"Si1–Si(s)": [2.33], "Si1–Nb(s)": [2.86], "H3–Nb(s)": [2.04]}, "own_bonds_Å": {"Si1–H2": 1.5, "Si1–H3": 1.59, "Si1–H4": 1.49}, "bader_charge_e": -0.17, "bader_charges_e": {"Si1": 1.74, "H2": -0.63, "H3": -0.65, "H4": -0.63}, "work_function_eV": {"clean": 4.98, "with_it": 4.82}, "d_band_centre_of_the_bonded_atoms_when_clean_eV": 0.61, "largest_move_of_a_slab_atom_Å": 0.14, "wavenumbers_cm-1": "113 159 297 398 437 559 738 871 1146 1579 2131 2159", "poses_and_their_eV_above_it_on_the_structures_mesh": [["Si to 2 Nb and 2 Si; H to 1 Nb (×2)", 0.0], ["Si to 1 Nb and 1 Si; H to 1 Nb", 0.0], ["Si to 1 Nb and 1 Si; H to 1 Nb", 0.06], ["Si to 2 Nb and 1 Si; H to 1 Nb", 0.14], ["Si to 2 Nb and 2 Si; H to 1 Nb", 0.16]], "structure_Å": "Si1 0.00 0.00 1.41; H2 -1.24 0.56 2.03; H3 -0.53 -1.39 0.86; H4 1.01 -0.37 2.44; Nb(s) -0.08 -1.33 -1.13; Si(s) 0.82 1.25 -0.38"}, "run_times": ["a search for a fragment's poses with the learned potential PET-MAD (91 atoms): 97 s on 16 vCPUs (AMD EPYC).", "relaxations with a learned potential, and not DFT (91 atoms): 14 s on one shared H100.", "rev-vdW-DF2 relaxation of a slab, 6 runs (87 to 91 atoms): 33 to 87 s each on 16 vCPUs (AMD EPYC).", "rev-vdW-DF2 single point on a slab, with a search for lower electronic states, 4 runs (87 to 91 atoms): 16 to 191 s each on 16 vCPUs (AMD EPYC).", "r²SCAN+rVV10 single point on a slab, with a search for lower electronic states, 2 runs (87 to 91 atoms): 88 to 126 s each on 16 vCPUs (AMD EPYC).", "optB88-vdW single point on a slab, with a search for lower electronic states, 2 runs (87 to 91 atoms): 33 to 36 s each on 16 vCPUs (AMD EPYC).", "RPBE single point on a slab, with a search for lower electronic states, 2 runs (87 to 91 atoms): 22 to 31 s each on 16 vCPUs (AMD EPYC).", "rev-vdW-DF2 force constants of an adsorbate by finite differences in the DFT code (91 atoms): 238 s on 16 vCPUs (AMD EPYC)."]}